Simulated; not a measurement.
{"formula": "Pb2O3", "space_group": "P2_1/c", "property": "an insulator's quasiparticle gap, as photoemission measures it", "method": {"name": "G₀W₀, starting from the crystal as relaxed in r²SCAN", "program": "dft", "settings": {"start": "PBE"}, "as_run": ["G₀W₀ from PBE, by the DFT code, on the structure that r²SCAN relaxed in the DFT code, with the screening's full dependence on frequency and without spin–orbit coupling or phonons."], "by_quantity": ["band gap, least direct gap: G₀W₀ from PBE"], "in_general": "One step of many-body perturbation theory corrects a starting functional's band edges for screened exchange and correlation. Excitons, phonons and spin–orbit coupling, which usually lower absorption edges, are left out. Started from r²SCAN it averaged 0.1 eV above 24 simple solids' measured gaps, and started from HSE06 0.3, scattering by 0.2. From r²SCAN, shallow filled d levels left gaps too narrow, by 1.4 eV in CuCl and 0.5 in ZnO, probably partly because our basis is incomplete. The DFT code calculates the quasiparticle levels. Our own scripts extrapolate them in plane waves and k-points, interpolate the corrections onto the crystal's denser bands, and for heavy atoms may estimate spin–orbit coupling from its effect in r²SCAN.", "caveats": ["One step of GW depends on its start. From PBE it usually leaves gaps too narrow, most with shallow filled d levels, or where it more than doubles PBE's gap."]}, "notes": ["G₀W₀ from PBE, by the DFT code, on the structure that r²SCAN relaxed in the DFT code, with the screening's full dependence on frequency and without spin–orbit coupling or phonons."], "caution": "Some of these results are doubtful; see the notes after them.", "values": {"band_gap_by_G₀W₀_from_PBE_in_eV": 2.0, "least_direct_gap_by_G₀W₀_from_PBE_in_eV": 2.1, "excess_of_the_least_direct_gap_over_the_band_gap_by_G₀W₀_from_PBE_in_eV": 0.1}, "structure": {"cell": {"a": 7.601, "b": 5.673, "c": 7.879, "beta": 113.02}, "sites": [["Pb", "4e", 0.0871, 0.2457, 0.1165], ["Pb", "4e", 0.3876, 0.7423, 0.8499], ["O", "4e", 0.0629, 0.0697, 0.3584], ["O", "4e", 0.1907, 0.5899, 0.551], ["O", "4e", 0.3677, 0.1272, 0.7621]], "relaxed_in": "r²SCAN", "starting_structure": "a calculated one from the Materials Project"}, "notes_on_the_results": {"notes": ["Band gap by G₀W₀: 2.00 eV, indirect, from a point near k = (0.06, 0.19, −0.06) to the zone-boundary point k = (0.5, 0, 0). The least direct gap is 2.10 eV, at the zone-boundary point k = (0.5, 0, 0). Here k is in the reciprocal axes of the conventional cell.", "In PBE, G₀W₀'s two edge states lie 1.18 eV apart. With bare exact exchange in place of PBE's exchange and correlation they would lie 7.1 eV apart, so screening takes back 5.1 eV. The quasiparticles' weights Z are 0.73 at the top and 0.75 at the bottom.", "Convergence: 24 k-points, with the screening and the empty bands cut off at 100 eV, give an unconverged 1.98 eV. Extrapolating the mesh, from 8 and 24 points, changes that by −0.01 eV. Extrapolating the basis, by runs with harder PAW files and cutoffs of up to 260 eV on a coarser mesh, and by a remainder that is fitted to higher cutoffs in small cells, changes it by +0.03 eV. An edge lies between the mesh's points, where the correction is interpolated. The numerical error is about ±0.06 eV, mostly from the basis.", "Spin–orbit coupling changes r²SCAN's gap by under 0.02 eV."], "on_the_method": {"caveats": ["An edge lies between the mesh's points, where the correction is interpolated. The numerical error is about ±0.06 eV, mostly from the basis."], "uncertainty_of_the_calculation": {"band gap": "0.06 eV"}}}, "run_times": {"this_calculation": ["G₀W₀@PBE quasiparticle energies with their ground state, 4 runs (20 atoms): from 68 s (2 k-points, 802 bands, 100 eV screening cutoff) to 6.7 min (2 k-points, 1,629 bands, 165 eV screening cutoff) on 4 vCPUs (AMD EPYC), summing to 15 min.", "G₀W₀@PBE quasiparticle energies with their ground state, 2 runs (20 atoms): 6.3 min (2 k-points, 3,101 bands, 260 eV screening cutoff) and 6.8 min (24 k-points, 802 bands, 100 eV screening cutoff) on 16 vCPUs (AMD EPYC).", "r²SCAN single point with band energies, 2 runs (20 atoms, 36 k-points): 14 s (bands at 2 k-points) and 16 s (bands at 8 k-points) on 4 vCPUs (AMD EPYC).", "r²SCAN+SOC single point with band energies (20 atoms, 36 k-points, with a search for the band edges over many further k-points): 13 s on 16 vCPUs (AMD EPYC).", "Together these used 4.6 vCPU-hours."]}}